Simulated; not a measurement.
{"formula": "La3Ni2Pt2Ge4", "space_group": "Immm", "property": "orbital make-up of the electronic states", "method": {"name": "r²SCAN, with Löwdin's projections of the states", "program": "our DFT code", "known_error": "In our tests on 61 crystals, our DFT code and VASP agreed within 0.05 eV on a centre and 1 point on a share nine times in ten, but another choice of orbitals often changes a share by 10 to 60% of itself, and typically moves a centre by 0.1 eV, or by 0.3 for an early metal's d and 0.7 for a metal's p."}, "notes": ["Our DFT code projects the states on free atoms' orbitals, made orthogonal by Löwdin's method, and our own script averages over energy, so counts and shares are approximate.", "A shell's centre is the mean energy of the middle 80% of its filled states, over all its element's atoms, and its marks are the means around their 10% and 90% points. Its count includes its share of the bonds, so a formally empty shell has one too.", "Energies are from the Fermi level, and states are counted down to −12 eV, or −17 for La 5d, Ge 4s and Ge 4p. A shell may have gaps between its marks, so its centre is a mean and needn't be a level. Weight in a distant band can pull a mark far out, and the centre too.", "Densities of states are of both spins, and are converged to about 5%, except beside narrow peaks and in dips. Those at the Fermi level are averaged over about 0.1 eV, so beside a steep edge they take in its tail.", "The rest of the states lies in shells that aren't named, such as most elements' outer s, or in no orbital, as between the atoms. Most metals' empty p shells aren't projected on, so their neighbours' counts and shares take in part of that weight.", "The d shell of La is wide enough to take in part of the neighbours' states, so its weight in the filled states and at the Fermi level can be too high.", "The f shell of La is empty in the free atom, so its count is mixed in from other states, and its weight in the filled states and at the Fermi level depends much on the projection.", "These states are calculated without spin–orbit coupling, which would split Pt 5d."], "values": {"filled_shells": {"La 5d": {"electrons_per_atom": 2.0, "centre_eV": -2.71, "lower_mark_eV": -7.7, "upper_mark_eV": -0.3}, "La 4f": {"electrons_per_atom": 0.2, "centre_eV": -1.91, "lower_mark_eV": -4.9, "upper_mark_eV": -0.2}, "Ni 3d": {"electrons_per_atom": 8.9, "centre_eV": -1.91, "lower_mark_eV": -3.2, "upper_mark_eV": -0.8}, "Pt 5d": {"electrons_per_atom": 9.0, "centre_eV": -3.5, "lower_mark_eV": -4.8, "upper_mark_eV": -2.0}, "Ge 4s": {"electrons_per_atom": 1.4, "centre_eV": -8.93, "lower_mark_eV": -10.1, "upper_mark_eV": -4.3}, "Ge 4p": {"electrons_per_atom": 3.0, "centre_eV": -3.01, "lower_mark_eV": -5.6, "upper_mark_eV": -0.5}}, "states_at_the_fermi_level_per_eV_per_atom": 0.75, "mean_states_per_eV_per_atom_in_ranges_from_the_fermi_level": {"−1.5 to 0 eV": 0.73, "−0.3 to 0 eV": 0.71, "0 to 0.3 eV": 0.63, "0 to 1.5 eV": 0.47}, "shares_at_the_fermi_level_percent": {"La 5d": 32, "Ge 4p": 28, "Ni 3d": 20, "Pt 5d": 8, "La 4f": 4, "Ge 4s": 1, "the rest": 7}, "states_at_the_fermi_level_per_eV_per_atom_of_its_element": {"La 5d": 0.87, "La 4f": 0.1, "Ni 3d": 0.8, "Pt 5d": 0.32, "Ge 4s": 0.029, "Ge 4p": 0.58}}, "structure": {"cell": {"a": 4.203, "b": 4.325, "c": 24.58}, "sites": [["La", "2a", 0, 0, 0], ["La", "4j", 0.5, 0, 0.3479], ["Ni", "4i", 0, 0, 0.2493], ["Pt", "4j", 0.5, 0, 0.1009], ["Ge", "4i", 0, 0, 0.4489], ["Ge", "4j", 0.5, 0, 0.2042]], "relaxed_in": "r²SCAN", "starting_structure": "a calculated one from the Open Quantum Materials Database"}, "ground_state": {"method": "r²SCAN", "program": "our DFT code", "energy_above_hull_meV_per_atom": 9, "magnetic_order": "none"}, "notes_on_the_results": {"notes": ["Within 1.5 eV of the Fermi level the density of states, per eV and atom and averaged over about 0.1 eV, is highest (1.31) at the lower end of that range. Within 1.5 eV of the Fermi level it is lowest (0.36) at the upper end of that range."]}, "run_times": {"this_property": ["Our DFT code, r²SCAN single point with density of states (11 atoms, 9×9×9 k-mesh, 16×16×16 k-mesh for the density of states): 79 s on 16 vCPUs (AMD EPYC)."]}}